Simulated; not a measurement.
{"series": "Wet etching by H₃PO₄, with 3 further water molecules: SiF–OSi(OH)₃, with F or OSi(OH)₃ on the centre", "what_changes": "the number of OSi(OH)₃ groups on the centre", "about": "These values are gathered from the members' own records, and the series may have further members that aren't given here. A pair of members is compared in the methods that have both. The methods disagree on it if two put it in opposite orders, each by more than any stated margin, and it's otherwise too close to tell if one is within that margin. Signs are counted likewise. A percentage is null where the mean size is within the margin. Agreement between methods doesn't show that they're right.", "quantities": [{"quantity": "the free-energy barrier at 25 °C, in kJ/mol, as the largest rise from the separate reactants, their complex or an intermediate", "methods_and_checks": ["Each cluster is a free molecule, whose name gives the bond that breaks after a dash, or as atoms 1 and 2 of its SMILES, and one step's rate isn't a film's etch rate. The functionals' values are def2-TZVPD single points by PySCF 2.15.1, in SMD water unless another continuum is named, on B3LYP-D4's structures, which a learned potential proposed, and with B3LYP-D4's vibrations. Any CCSD(T) is Psi4 1.11's DLPNO, with MP2's correction to the basis limit and ωB97M-V's solvation. The separate reactants are the cluster alone, and the etchant with its waters, each at 1 mol/L but for water, which is pure. Every method's barrier is along the path whose top is the lowest found by ωB97M-V, though it may start from a minimum beside that path, and every method's highest free energy is on that same path, which needn't be the lowest by the other methods. These calculations missed their check against measurements. ωB97M-V's barriers are 13 kJ/mol (17%) off on average for molecules in water, and order 49 of 53 clearly different pairs rightly, but its differences are about as far off as the measured ones are large. Against films' etch rates it's 27 kJ/mol (30%) off for Si, Ge and their compounds, and 44 (54%) too low for metals' oxides. It orders only 24 of 35 clear pairs of films rightly, and wrongly makes nitride faster than silica in dilute HF, and Ge slower than Si in H₂O₂."], "members": [{"member": "SiF₃–OSi(OH)₃", "note": "Associative.", "ωB97M-V": 40.8, "PBE0-D3(BJ)": 44.6, "r²SCAN-D4": 34.1, "LC-ωPBE-D3(BJ)": 41.8, "ωB97M-V in C-PCM": 48.8}, {"member": "Si(OSi(OH)₃)F₂–OSi(OH)₃", "note": "Associative.", "ωB97M-V": 51.4, "PBE0-D3(BJ)": 41.7, "r²SCAN-D4": 35.4, "LC-ωPBE-D3(BJ)": 43.4, "ωB97M-V in C-PCM": 49.7}, {"member": "Si(OSi(OH)₃)₂F–OSi(OH)₃", "note": "Associative.", "ωB97M-V": 72.8, "PBE0-D3(BJ)": 77.0, "r²SCAN-D4": 70.1, "LC-ωPBE-D3(BJ)": 68.6, "ωB97M-V in C-PCM": 82.5}], "agreement": {"margin": 4.0, "all methods": {"on_each_member's_sign": {"agree": 3, "disagree": 0}, "on_each_pair's_order": {"agree": 2, "disagree": 0, "too_close_to_tell": 1}}, "PBE0-D3(BJ) against ωB97M-V": {"on_each_member's_sign": {"agree": 3, "disagree": 0}, "on_each_pair's_order": {"agree": 2, "disagree": 0, "too_close_to_tell": 1}, "mean_difference": -0.567, "mean_absolute_difference_as_percent_of_the_mean_size": 10.7, "mean_absolute_difference_in_changes_between_members_as_percent_of_their_mean_size": 43.4}, "r²SCAN-D4 against ωB97M-V": {"on_each_member's_sign": {"agree": 3, "disagree": 0}, "on_each_pair's_order": {"agree": 2, "disagree": 0, "too_close_to_tell": 1}, "mean_difference": -8.47, "mean_absolute_difference_as_percent_of_the_mean_size": 15.4, "mean_absolute_difference_in_changes_between_members_as_percent_of_their_mean_size": 41.6}, "LC-ωPBE-D3(BJ) against ωB97M-V": {"on_each_member's_sign": {"agree": 3, "disagree": 0}, "on_each_pair's_order": {"agree": 2, "disagree": 0, "too_close_to_tell": 1}, "mean_difference": -3.73, "mean_absolute_difference_as_percent_of_the_mean_size": 8.0, "mean_absolute_difference_in_changes_between_members_as_percent_of_their_mean_size": 28.1}, "ωB97M-V in C-PCM against ωB97M-V": {"on_each_member's_sign": {"agree": 3, "disagree": 0}, "on_each_pair's_order": {"agree": 2, "disagree": 0, "too_close_to_tell": 1}, "mean_difference": 5.33, "mean_absolute_difference_as_percent_of_the_mean_size": 11.8, "mean_absolute_difference_in_changes_between_members_as_percent_of_their_mean_size": 35.6}}}, {"quantity": "the path's highest free energy above the separate reactants at 25 °C, in kJ/mol", "methods_and_checks": ["Each cluster is a free molecule, whose name gives the bond that breaks after a dash, or as atoms 1 and 2 of its SMILES, and one step's rate isn't a film's etch rate. The functionals' values are def2-TZVPD single points by PySCF 2.15.1, in SMD water unless another continuum is named, on B3LYP-D4's structures, which a learned potential proposed, and with B3LYP-D4's vibrations. Any CCSD(T) is Psi4 1.11's DLPNO, with MP2's correction to the basis limit and ωB97M-V's solvation. The separate reactants are the cluster alone, and the etchant with its waters, each at 1 mol/L but for water, which is pure. Every method's barrier is along the path whose top is the lowest found by ωB97M-V, though it may start from a minimum beside that path, and every method's highest free energy is on that same path, which needn't be the lowest by the other methods. These calculations missed their check against measurements. ωB97M-V's barriers are 13 kJ/mol (17%) off on average for molecules in water, and order 49 of 53 clearly different pairs rightly, but its differences are about as far off as the measured ones are large. Against films' etch rates it's 27 kJ/mol (30%) off for Si, Ge and their compounds, and 44 (54%) too low for metals' oxides. It orders only 24 of 35 clear pairs of films rightly, and wrongly makes nitride faster than silica in dilute HF, and Ge slower than Si in H₂O₂."], "members": [{"member": "SiF₃–OSi(OH)₃", "ωB97M-V": 40.8, "PBE0-D3(BJ)": 44.6, "r²SCAN-D4": 34.1, "LC-ωPBE-D3(BJ)": 41.8, "ωB97M-V in C-PCM": 48.8}, {"member": "Si(OSi(OH)₃)F₂–OSi(OH)₃", "ωB97M-V": 51.4, "PBE0-D3(BJ)": 41.7, "r²SCAN-D4": 35.4, "LC-ωPBE-D3(BJ)": 43.4, "ωB97M-V in C-PCM": 49.7}, {"member": "Si(OSi(OH)₃)₂F–OSi(OH)₃", "ωB97M-V": 72.8, "PBE0-D3(BJ)": 63.4, "r²SCAN-D4": 56.0, "LC-ωPBE-D3(BJ)": 66.2, "ωB97M-V in C-PCM": 81.5}], "agreement": {"margin": 4.0, "all methods": {"on_each_member's_sign": {"agree": 3, "disagree": 0}, "on_each_pair's_order": {"agree": 2, "disagree": 0, "too_close_to_tell": 1}}, "PBE0-D3(BJ) against ωB97M-V": {"on_each_member's_sign": {"agree": 3, "disagree": 0}, "on_each_pair's_order": {"agree": 2, "disagree": 0, "too_close_to_tell": 1}, "mean_difference": -5.1, "mean_absolute_difference_as_percent_of_the_mean_size": 13.9, "mean_absolute_difference_in_changes_between_members_as_percent_of_their_mean_size": 42.2}, "r²SCAN-D4 against ωB97M-V": {"on_each_member's_sign": {"agree": 3, "disagree": 0}, "on_each_pair's_order": {"agree": 2, "disagree": 0, "too_close_to_tell": 1}, "mean_difference": -13.2, "mean_absolute_difference_as_percent_of_the_mean_size": 23.9, "mean_absolute_difference_in_changes_between_members_as_percent_of_their_mean_size": 31.6}, "LC-ωPBE-D3(BJ) against ωB97M-V": {"on_each_member's_sign": {"agree": 3, "disagree": 0}, "on_each_pair's_order": {"agree": 2, "disagree": 0, "too_close_to_tell": 1}, "mean_difference": -4.53, "mean_absolute_difference_as_percent_of_the_mean_size": 9.5, "mean_absolute_difference_in_changes_between_members_as_percent_of_their_mean_size": 28.1}, "ωB97M-V in C-PCM against ωB97M-V": {"on_each_member's_sign": {"agree": 3, "disagree": 0}, "on_each_pair's_order": {"agree": 2, "disagree": 0, "too_close_to_tell": 1}, "mean_difference": 5.0, "mean_absolute_difference_as_percent_of_the_mean_size": 11.2, "mean_absolute_difference_in_changes_between_members_as_percent_of_their_mean_size": 32.5}}}, {"quantity": "the free energy of the whole reaction with the neutral reagent, between separate molecules with no explicit water at 25 °C, in kJ/mol", "methods_and_checks": ["Each cluster is a free molecule, whose name gives the bond that breaks after a dash, or as atoms 1 and 2 of its SMILES, and one step's rate isn't a film's etch rate. The functionals' values are def2-TZVPD single points by PySCF 2.15.1, in SMD water unless another continuum is named, on B3LYP-D4's structures, which a learned potential proposed, and with B3LYP-D4's vibrations. Any CCSD(T) is Psi4 1.11's DLPNO, with MP2's correction to the basis limit and ωB97M-V's solvation. The separate reactants are the cluster alone, and the etchant with its waters, each at 1 mol/L but for water, which is pure.", "Against eight measured equilibria, ωB97M-V's net reactions are 28 kJ/mol (109%) too favourable for the four in which HF replaces a borate's OH, and 6 (47%) off on average for the rest."], "members": [{"member": "SiF₃–OSi(OH)₃", "ωB97M-V": 23.7, "PBE0-D3(BJ)": 23.8, "r²SCAN-D4": 23.9, "LC-ωPBE-D3(BJ)": 24.0, "CCSD(T)": 24.0, "ωB97M-V in C-PCM": 25.8}, {"member": "Si(OSi(OH)₃)F₂–OSi(OH)₃", "ωB97M-V": 15.6, "PBE0-D3(BJ)": 14.0, "r²SCAN-D4": 15.4, "LC-ωPBE-D3(BJ)": 13.5, "CCSD(T)": 14.3, "ωB97M-V in C-PCM": 18.0}, {"member": "Si(OSi(OH)₃)₂F–OSi(OH)₃", "ωB97M-V": 3.3, "PBE0-D3(BJ)": 1.5, "r²SCAN-D4": 2.3, "LC-ωPBE-D3(BJ)": 1.6, "CCSD(T)": 3.5, "ωB97M-V in C-PCM": 3.2}], "agreement": {"margin": 4.0, "all methods": {"on_each_member's_sign": {"agree": 2, "disagree": 0, "too_close_to_tell": 1}, "on_each_pair's_order": {"agree": 3, "disagree": 0}}, "PBE0-D3(BJ) against ωB97M-V": {"on_each_member's_sign": {"agree": 2, "disagree": 0, "too_close_to_tell": 1}, "on_each_pair's_order": {"agree": 3, "disagree": 0}, "mean_difference": -1.1, "mean_absolute_difference_as_percent_of_the_mean_size": 8.2, "mean_absolute_difference_in_changes_between_members_as_percent_of_their_mean_size": 9.3}, "r²SCAN-D4 against ωB97M-V": {"on_each_member's_sign": {"agree": 2, "disagree": 0, "too_close_to_tell": 1}, "on_each_pair's_order": {"agree": 3, "disagree": 0}, "mean_difference": -0.333, "mean_absolute_difference_as_percent_of_the_mean_size": 3.3, "mean_absolute_difference_in_changes_between_members_as_percent_of_their_mean_size": 5.9}, "LC-ωPBE-D3(BJ) against ωB97M-V": {"on_each_member's_sign": {"agree": 2, "disagree": 0, "too_close_to_tell": 1}, "on_each_pair's_order": {"agree": 3, "disagree": 0}, "mean_difference": -1.17, "mean_absolute_difference_as_percent_of_the_mean_size": 9.6, "mean_absolute_difference_in_changes_between_members_as_percent_of_their_mean_size": 11.8}, "CCSD(T) against ωB97M-V": {"on_each_member's_sign": {"agree": 2, "disagree": 0, "too_close_to_tell": 1}, "on_each_pair's_order": {"agree": 3, "disagree": 0}, "mean_difference": -0.267, "mean_absolute_difference_as_percent_of_the_mean_size": 4.2, "mean_absolute_difference_in_changes_between_members_as_percent_of_their_mean_size": 7.8}, "ωB97M-V in C-PCM against ωB97M-V": {"on_each_member's_sign": {"agree": 2, "disagree": 0, "too_close_to_tell": 1}, "on_each_pair's_order": {"agree": 3, "disagree": 0}, "mean_difference": 1.47, "mean_absolute_difference_as_percent_of_the_mean_size": 10.8, "mean_absolute_difference_in_changes_between_members_as_percent_of_their_mean_size": 12.3}}}]}